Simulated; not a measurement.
{"material": "amorphous SiO₂/largely crystalline HfO₂ with an oxide layer of Ba, at 10.9×10¹⁴ cations/cm²", "family": "thinner and thicker dipole layers between amorphous silica and largely crystalline hafnia", "design": {"dopant": "Ba", "codopant": null, "share": 50, "cations": 12}, "added_cations_1e14_per_cm2": {"Ba": 10.88}, "method": "Learned potentials made this structure. NEP89 quenched the two films, and PET-MAD relaxed them, and then, with every mass set to 25 u, melted the middle of the stack at 5000 K, held it at 3200 K for 4.5 ps, cooled it to 1400 K in 9 ps and then to 100 K, and relaxed it. r²SCAN at 500 eV (PAW, Γ point, dipole correction) then relaxed it for up to 12 steps, towards 0.12 eV/Å. Atoms tagged 0 stayed where the potentials put them, and those tagged 2 moved as one body. The undoped stacks' and crystalline oxides' values were calculated beforehand in the DFT code, with the same PAW files. A threshold shift is the vacuum step of a blank, which is the same stack with a layer of HfO₂, less this stack's. The blank's layer has as many cations as this one. What HSE06 adds to the blank is taken from a blank with eight. No cell was tested for whether bonds still join the silica to the hafnia.", "check_against_measurements": "At this dose the method failed its check. With La, Al and Y, mean shifts from the blank were 0.37 V off, where predicting no shift gives 0.29, though the three came out in the measured order. From the stack with no layer, which wasn't the check's zero, they were 0.20 V off. The measured values were interpolated or scaled from other doses, and the other elements and quantities are unchecked at this one. No measured shift was compared for Ba.", "limits": "There is no silicon channel, gate metal or fixed charge, and the layer was put at the interface by hand. The potentials have no explicit long-range electrostatics. PET-MAD's energies favour large dipoles more than r²SCAN's do, so it probably exaggerates differences between layers. The slab's free faces can set its gap. The melt's height is fixed by an assumed volume for each oxide, which the added thickness mostly repeats.", "note": "This is one small glass. Its step scatters from glass to glass by 0.6 to 1.2 V, depending on the layer, so only the mean of many is a prediction. A state's shares are as the DFT code divides it among the atoms, and another division would give other shares.", "zero_of_the_shifts": "The blank only adds HfO₂ to HfO₂, which should shift nothing, yet its vacuum step lies 0.41 ± 0.05 V from that of the stack with no layer, for an unknown cause. So the zero of these shifts is unsure by about that much, and those from the blank were mostly more negative than the measured ones.", "threshold_shift_of_all_cells_V": {"mean": -1.905, "standard_error": 0.092, "cells": 128, "mean_from_the_stack_with_no_layer": -1.495}, "r2SCAN": {"vacuum_step_hafnia_less_silica_eV": -0.344, "slab_gap_eV": 3.126, "highest_filled_state_shares": {"Si": 0.0, "O": 0.87, "Hf": 0.0, "Ba": 0.13}, "lowest_empty_state_shares": {"Si": 0.04, "O": 0.54, "Hf": 0.02, "Ba": 0.4}, "threshold_shift_V": -1.343, "largest_force_left_eV_per_angstrom": 0.697, "dopants": {"Ba": {"effective_coordination_number": 5.46, "oxygen_bond_angstrom": 2.677, "share_of_its_oxygens_on_Si": 0.49, "share_of_its_oxygens_on_Hf": 0.49}}, "Si_O_Si_bridges": 43, "oxygens_on_one_Si": 10, "O_O_bonds": 0}, "structure_from_the_learned_potentials": {"cell_angstrom": [10.5, 10.5, 31.0], "elements": "Si O Si O O O O O O Si O O O O Si Si O Si O Si O O O O Si O Si Si O O Si O O Si Si Si O O O Si O Si O O O Si Si Si Si O O O O O O O O O O O Si Si O O Si O O Si O O O O Hf O O O O O O O O O O O Hf Hf Hf O Hf O O O O O Hf Hf O O Hf O Hf O O O Hf O O O O Hf Hf O O Hf O O O O Hf Hf O O Hf Hf O O Hf O O Hf O O O Hf Hf O O O Hf O Hf O Hf O Ba Ba O O O O O Ba Ba O Ba Ba Ba O O O Ba Ba Ba Ba O Ba O O", "tags": "111010101100101011100001100001100000100110101101111001101110001000011100111121222112111212221112212122221211222122212111211211122111122112212222111111111111111111111111", "positions_angstrom": [[2.489, 1.906, 11.659], [10.487, 0.972, 10.255], [2.784, 9.479, 11.485], [9.895, 1.526, 6.102], [6.653, 5.42, 14.886], [2.95, 8.216, 5.38], [1.152, 1.562, 12.543], [3.954, 6.67, 8.805], [7.683, 3.035, 13.813], [0.174, 0.414, 11.8], [7.539, 0.433, 5.334], [5.524, 9.154, 5.305], [1.207, 6.86, 11.835], [8.316, 4.594, 7.746], [6.875, 8.972, 10.722], [4.426, 3.384, 8.628], [2.798, 6.535, 14.093], [7.265, 4.324, 8.98], [1.931, 2.619, 10.306], [0.412, 2.685, 6.645], [1.203, 8.597, 7.291], [1.874, 0.763, 8.27], [1.94, 2.366, 6.229], [7.11, 5.72, 9.842], [8.144, 6.348, 10.886], [10.326, 4.081, 6.08], [7.068, 9.426, 5.775], [8.041, 10.284, 8.375], [0.317, 2.795, 8.274], [5.605, 8.417, 9.889], [2.13, 5.823, 12.841], [9.375, 7.399, 7.326], [2.1, 6.208, 6.874], [9.219, 7.242, 5.708], [4.06, 9.236, 6.035], [2.875, 1.327, 7.08], [9.315, 0.279, 12.574], [3.12, 4.274, 8.3], [8.546, 5.795, 5.383], [6.415, 3.972, 14.192], [8.134, 7.955, 10.61], [1.636, 7.568, 6.102], [7.474, 10.27, 9.874], [5.764, 4.244, 8.275], [7.703, 3.209, 10.036], [4.3, 4.016, 11.786], [8.265, 1.59, 6.211], [4.227, 8.24, 9.067], [0.542, 6.687, 10.356], [4.58, 3.296, 10.317], [6.594, 9.411, 12.21], [0.289, 7.352, 5.175], [3.415, 0.221, 6.036], [9.672, 5.827, 10.513], [3.027, 8.799, 10.008], [9.588, 9.929, 8.039], [8.018, 6.13, 12.453], [5.638, 4.216, 12.669], [1.125, 9.593, 11.761], [7.849, 1.303, 7.789], [10.303, 8.498, 8.089], [2.657, 5.803, 8.349], [1.482, 5.821, 9.422], [7.112, 9.356, 7.407], [8.732, 4.411, 6.202], [4.313, 8.902, 7.586], [8.168, 8.371, 5.174], [1.014, 1.746, 9.259], [3.482, 2.801, 12.559], [0.142, 8.069, 9.616], [4.19, 2.051, 7.725], [7.878, 3.098, 5.709], [0.562, 0.864, 20.178], [9.356, 4.976, 20.162], [0.666, 10.016, 22.141], [2.278, 10.12, 20.049], [0.701, 4.248, 25.825], [7.417, 8.095, 21.41], [4.202, 4.248, 25.825], [0.702, 9.497, 25.826], [9.454, 1.839, 23.816], [9.414, 7.459, 15.778], [4.31, 2.834, 21.657], [7.702, 9.496, 25.825], [7.616, 1.465, 20.082], [0.731, 6.058, 20.302], [5.935, 9.518, 21.738], [4.204, 9.496, 25.825], [2.607, 9.208, 21.7], [5.953, 9.814, 24.006], [5.951, 1.841, 23.816], [9.454, 9.813, 24.005], [7.734, 0.032, 22.224], [4.795, 0.659, 16.981], [7.878, 6.49, 20.266], [2.452, 8.346, 25.396], [4.199, 7.056, 25.763], [2.135, 7.385, 20.929], [9.453, 3.097, 25.398], [8.006, 1.539, 18.178], [4.203, 5.681, 24.295], [7.705, 4.247, 25.826], [7.705, 7.055, 25.766], [4.204, 1.807, 25.773], [9.246, 9.138, 21.826], [2.452, 4.566, 24.007], [4.53, 8.252, 20.959], [9.305, 10.187, 20.154], [9.454, 4.561, 24.003], [5.953, 3.096, 25.399], [9.454, 8.346, 25.397], [9.563, 2.331, 20.474], [0.703, 7.055, 25.77], [4.204, 0.434, 24.3], [2.447, 7.092, 23.812], [6.201, 2.93, 19.803], [0.704, 1.806, 25.771], [4.164, 10.432, 22.25], [3.972, 6.397, 20.347], [7.768, 6.585, 16.363], [2.454, 1.844, 23.818], [7.553, 2.776, 21.906], [9.268, 3.819, 21.863], [2.453, 3.098, 25.4], [1.661, 2.309, 21.009], [0.65, 6.33, 18.401], [2.597, 3.746, 21.937], [5.954, 4.564, 24.008], [5.954, 7.09, 23.814], [5.945, 3.953, 21.585], [7.788, 7.301, 18.426], [9.806, 7.512, 20.717], [4.2, 5.336, 22.198], [7.704, 0.431, 24.298], [0.702, 5.683, 24.296], [8.008, 4.786, 17.173], [0.723, 1.056, 18.295], [7.703, 1.805, 25.768], [0.704, 0.434, 24.299], [7.787, 5.305, 22.158], [7.705, 5.681, 24.296], [9.456, 7.089, 23.814], [5.953, 8.346, 25.396], [2.454, 9.818, 24.008], [9.628, 3.697, 12.267], [3.773, 1.674, 19.209], [3.001, 3.519, 17.136], [3.244, 0.561, 11.223], [3.386, 5.337, 11.797], [4.082, 6.571, 18.404], [3.546, 8.915, 12.708], [5.345, 8.869, 18.038], [5.568, 4.286, 17.654], [6.131, 0.03, 20.076], [5.295, 7.392, 13.559], [6.764, 1.59, 11.701], [9.52, 8.153, 13.329], [6.396, 7.988, 15.945], [5.45, 3.07, 15.135], [5.977, 5.602, 20.236], [10.108, 8.704, 18.024], [2.34, 5.794, 16.555], [9.91, 3.418, 17.966], [6.97, 1.048, 15.939], [2.504, 4.87, 20.228], [3.167, 1.857, 15.448], [0.654, 4.877, 22.18], [1.148, 4.639, 13.254]]}, "structure_after_r2SCAN": {"cell_angstrom": [10.5, 10.5, 31.0], "elements": "Si O Si O O O O O O Si O O O O Si Si O Si O Si O O O O Si O Si Si O O Si O O Si Si Si O O O Si O Si O O O Si Si Si Si O O O O O O O O O O O Si Si O O Si O O Si O O O O Hf O O O O O O O O O O O Hf Hf Hf O Hf O O O O O Hf Hf O O Hf O Hf O O O Hf O O O O Hf Hf O O Hf O O O O Hf Hf O O Hf Hf O O Hf O O Hf O O O Hf Hf O O O Hf O Hf O Hf O Ba Ba O O O O O Ba Ba O Ba Ba Ba O O O Ba Ba Ba Ba O Ba O O", "tags": "111010101100101011100001100001100000100110101101111001101110001000011100111121222112111212221112212122221211222122212111211211122111122112212222111111111111111111111111", "positions_angstrom": [[2.38, 1.888, 11.627], [10.468, 0.884, 10.233], [2.822, 9.502, 11.534], [9.895, 1.526, 6.102], [6.287, 4.929, 14.938], [2.95, 8.216, 5.38], [1.075, 1.464, 12.521], [3.954, 6.67, 8.805], [7.823, 3.041, 13.568], [0.143, 0.27, 11.769], [7.539, 0.433, 5.334], [5.524, 9.154, 5.305], [1.205, 6.812, 11.778], [8.316, 4.594, 7.746], [6.89, 8.967, 10.716], [4.426, 3.384, 8.628], [2.776, 6.448, 13.988], [7.26, 4.321, 8.972], [1.814, 2.634, 10.308], [0.412, 2.685, 6.645], [1.203, 8.597, 7.291], [1.874, 0.763, 8.27], [1.94, 2.366, 6.229], [7.08, 5.731, 9.797], [8.094, 6.326, 10.872], [10.326, 4.081, 6.08], [7.068, 9.426, 5.775], [8.041, 10.284, 8.375], [0.317, 2.795, 8.274], [5.651, 8.415, 9.838], [2.084, 5.744, 12.75], [9.375, 7.399, 7.326], [2.1, 6.208, 6.874], [9.219, 7.242, 5.708], [4.06, 9.236, 6.035], [2.875, 1.327, 7.08], [9.303, 0.029, 12.54], [3.12, 4.274, 8.3], [8.546, 5.795, 5.383], [6.362, 3.595, 13.998], [8.125, 7.933, 10.612], [1.636, 7.568, 6.102], [7.493, 10.268, 9.879], [5.764, 4.244, 8.275], [7.653, 3.198, 10.027], [4.23, 3.935, 11.724], [8.265, 1.59, 6.211], [4.251, 8.23, 9.067], [0.511, 6.674, 10.318], [4.523, 3.199, 10.277], [6.541, 9.374, 12.193], [0.289, 7.352, 5.175], [3.415, 0.221, 6.036], [9.632, 5.841, 10.504], [3.11, 8.754, 10.1], [9.588, 9.929, 8.039], [7.894, 6.08, 12.42], [5.61, 4.08, 12.521], [1.169, 9.515, 11.745], [7.849, 1.303, 7.789], [10.303, 8.498, 8.089], [2.657, 5.803, 8.349], [1.434, 5.808, 9.368], [7.112, 9.356, 7.407], [8.732, 4.411, 6.202], [4.313, 8.902, 7.586], [8.168, 8.371, 5.174], [0.97, 1.71, 9.249], [3.351, 2.8, 12.517], [0.133, 8.077, 9.612], [4.19, 2.051, 7.725], [7.878, 3.098, 5.709], [0.096, 0.072, 19.642], [8.966, 4.125, 19.624], [0.229, 9.182, 21.533], [1.785, 9.229, 19.397], [0.256, 3.345, 25.228], [6.992, 7.199, 20.801], [3.757, 3.346, 25.229], [0.256, 8.594, 25.229], [9.008, 0.936, 23.219], [9.19, 6.904, 15.558], [3.891, 1.986, 21.146], [7.257, 8.593, 25.228], [7.158, 0.65, 19.547], [0.318, 5.165, 19.755], [5.513, 8.625, 21.141], [3.758, 8.594, 25.229], [2.159, 8.36, 21.075], [5.508, 8.911, 23.409], [5.505, 0.938, 23.22], [9.008, 8.911, 23.408], [7.282, -0.838, 21.63], [4.442, -0.182, 16.452], [7.473, 5.629, 19.486], [2.006, 7.444, 24.8], [3.754, 6.154, 25.166], [1.713, 6.535, 20.311], [9.008, 2.194, 24.802], [7.537, 0.905, 17.633], [3.758, 4.779, 23.699], [7.259, 3.345, 25.23], [7.26, 6.152, 25.169], [3.758, 0.904, 25.176], [8.776, 8.252, 21.199], [2.007, 3.663, 23.41], [4.093, 7.416, 20.279], [8.856, 9.373, 19.577], [9.008, 3.658, 23.406], [5.508, 2.194, 24.802], [9.008, 7.443, 24.8], [9.123, 1.509, 19.911], [0.257, 6.152, 25.173], [3.759, -0.468, 23.703], [2.001, 6.19, 23.215], [5.716, 2.09, 19.28], [0.258, 0.903, 25.175], [3.722, 9.534, 21.646], [3.553, 5.537, 19.736], [7.463, 6.23, 16.18], [2.009, 0.941, 23.221], [7.111, 1.918, 21.336], [8.811, 2.998, 21.303], [2.007, 2.196, 24.804], [1.259, 1.459, 20.432], [0.256, 5.365, 17.849], [2.187, 2.893, 21.37], [5.508, 3.662, 23.411], [5.508, 6.187, 23.217], [5.519, 3.14, 21.014], [7.332, 7.101, 18.024], [9.411, 6.667, 20.08], [3.774, 4.494, 21.602], [7.258, -0.471, 23.702], [0.257, 4.781, 23.699], [7.551, 4.64, 17.505], [0.261, 0.286, 17.755], [7.257, 0.902, 25.171], [0.259, -0.469, 23.702], [7.338, 4.453, 21.555], [7.26, 4.778, 23.7], [9.01, 6.187, 23.217], [5.507, 7.444, 24.799], [2.008, 8.915, 23.412], [9.623, 3.589, 11.999], [3.308, 0.89, 18.636], [2.726, 2.622, 16.495], [3.19, 0.585, 11.159], [3.349, 5.281, 11.691], [3.672, 5.716, 17.796], [3.577, 9.108, 12.844], [4.8, 8.099, 17.594], [5.218, 3.412, 17.122], [5.692, -0.801, 19.504], [5.21, 7.114, 13.297], [6.66, 1.514, 11.705], [9.537, 7.919, 13.348], [6.333, 7.769, 15.48], [5.5, 2.32, 14.553], [5.559, 4.784, 19.628], [10.125, 7.971, 17.699], [1.921, 4.905, 16.014], [9.395, 2.666, 17.408], [6.653, -0.098, 15.507], [2.104, 3.994, 19.642], [3.058, 0.977, 14.81], [0.23, 4.003, 21.611], [1.116, 4.555, 13.166]]}, "run_times": ["melt and quench of 2 cells with the learned potential PET-MAD, 64 runs (168 atoms): 2,013 to 5,289 s each on 4 vCPUs (AMD EPYC, Intel Xeon).", "r²SCAN relaxation, 127 runs (168 atoms): 137 to 1,746 s each on 16 vCPUs (AMD EPYC, Intel Xeon).", "HSE06 single point, 4 runs (168 atoms): 495 to 1,125 s each on 16 vCPUs (AMD EPYC, Intel Xeon).", "r²SCAN relaxation (168 atoms): 643 s on 16 vCPUs (AMD EPYC)."]}